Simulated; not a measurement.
{"title": "The residual resistivity of amorphous Ir35Ta65", "composition, at.%": {"Ir": 35.0, "Ta": 65.0}, "series": ["The residual resistivity of amorphous Ir–Ta"], "method": "The Kubo–Greenwood formula, summed by our own script on the levels and velocities of plane-wave PAW DFT in VASP 6.6.1, in r²SCAN, PBEsol and LDA, all on structures that PBEsol relaxed at 400 eV on 2×2×2 k-points. Each method has one self-consistent run on each cell, on 8 other inequivalent k-points, at 400 eV, with a Gaussian smearing of 0.1 eV and the PBE PAW datasets Ta and Ir. The runs have no spin, and no moments were tried. A periodic cell conducts perfectly by itself, so each one's conductivity, as a mean over directions, was summed with an added scattering rate η of 0.1 to 0.5 eV (a Lorentzian's half width), and fitted to 1/(ρ + aη) + cη. The result is the cells' mean ρ, and the extrapolation is our own. The atoms are at rest, so it leaves out phonons, as well as grain boundaries, surfaces, spin–orbit coupling and localisation beyond the cell.", "structures found by": "Three glasses of 140 atoms in a cube were quenched on the learned potential PET-MAD-XS, which has no spin, with every mass set to 40 u. Each random packing was held at 4200 K for 4 ps, cooled to 1260 K at a fixed volume, in 20 ps, and then further at zero pressure. The learned potential PET-MAD relaxed its atoms, and PBEsol then relaxed those and its volume. That is a far faster quench than any real one, and a deposited film may be less dense, differently ordered, partly crystalline or of several phases.", "our tests": "We haven't tested the size of the glass's cell, or the speed of its quench.", "lab check": "This method missed its lab check on glasses. r²SCAN (or PBEsol, for one with moments) was off by a factor of 1.5 on average, where our limit for passing is 1.35, against the measured resistivities of 14 amorphous alloys of transition metals with Si, Al or N. It was too low for 12 of them, and sevenfold too low for the richest in Si. It also put two of Ti with Si in the wrong order, among three pairs that differ only in composition. All were of two elements, only one had N, and none had Cu, Ru, Rh, Ir, B, C, O or two transition metals.", "doubts": ["Some of these results are doubtful; see the notes after them."], "results": {"r²SCAN": {"the residual resistivity, in µΩ·cm": 161, "the same from each cell alone, µΩ·cm": [166, 158, 161], "the same from η of 0.2 to 0.6 eV, µΩ·cm": 159, "states at the Fermi level, per eV and atom": 0.7}, "PBEsol": {"the residual resistivity, in µΩ·cm": 150, "the same from each cell alone, µΩ·cm": [153, 147, 150], "the same from η of 0.2 to 0.6 eV, µΩ·cm": 148, "states at the Fermi level, per eV and atom": 0.76}, "LDA": {"the residual resistivity, in µΩ·cm": 145, "the same from each cell alone, µΩ·cm": [148, 142, 146], "the same from η of 0.2 to 0.6 eV, µΩ·cm": 143, "states at the Fermi level, per eV and atom": 0.77}}, "the methods' range, as % of their mean": 11, "each element's rough share of the states at the Fermi level within the atoms' spheres, in r²SCAN, %": {"Ir": 28, "Ta": 72}, "the relaxed cells, in PBEsol": {"density, g/cm³": 18.2, "shortest and typical distance from an atom of the first element to the nearest of the second, Å": {"Ir–Ir": [2.53, 2.74], "Ir–Ta": [2.42, 2.56], "Ta–Ta": [2.55, 2.77]}}, "the first cell": {"vectors, Å": [[13.328, 0.0, 0.0], [0.0, 13.328, 0.0], [0.0, 0.0, 13.328]], "atoms, Å": [["Ta", 2.84, 1.21, 8.18], ["Ta", 12.12, 8.76, 8.08], ["Ta", 1.56, 11.34, 10.93], ["Ta", 10.84, 6.2, 7.33], ["Ta", 5.15, 9.37, 4.82], ["Ta", 4.68, 7.54, 9.96], ["Ta", 8.71, 3.86, 4.98], ["Ta", 1.82, 3.36, 0.58], ["Ta", 6.12, 7.02, 7.27], ["Ta", 11.55, 3.92, 9.48], ["Ta", 12.62, 12.94, 12.11], ["Ta", 8.74, 7.36, 12.22], ["Ta", 6.12, 2.16, 4.54], ["Ta", 3.17, 11.22, 6.29], ["Ta", 5.16, 4.86, 9.49], ["Ta", 12.97, 1.88, 0.46], ["Ta", 11.13, 2.3, 5.06], ["Ta", 11.11, 8.76, 12.42], ["Ta", 4.86, 9.61, 7.7], ["Ta", 3.89, 5.19, 5.87], ["Ta", 13.08, 4.59, 7.09], ["Ta", 8.12, 4.76, 8.11], ["Ta", 6.4, 5.83, 12.39], ["Ta", 2.45, 3.65, 10.92], ["Ta", 0.99, 5.74, 12.22], ["Ta", 9.43, 0.03, 11.6], ["Ta", 2.69, 8.12, 5.9], ["Ta", 9.23, 12.52, 9.2], ["Ta", 6.84, 11.67, 11.28], ["Ta", 1.08, 5.64, 4.84], ["Ta", 10.57, 3.26, 2.06], ["Ta", 8.11, 1.68, 6.5], ["Ta", 12.0, 6.19, 2.84], ["Ta", 6.31, 0.91, 12.27], ["Ta", 13.27, 8.4, 10.68], ["Ta", 11.59, 10.92, 10.42], ["Ta", 7.27, 3.37, 11.09], ["Ta", 11.65, 11.84, 7.66], ["Ta", 3.32, 6.84, 3.49], ["Ta", 7.45, 9.61, 6.3], ["Ta", 3.07, 0.63, 4.86], ["Ta", 12.88, 12.29, 1.75], ["Ta", 12.38, 7.64, 5.23], ["Ta", 3.18, 10.56, 13.14], ["Ta", 7.81, 6.89, 1.71], ["Ta", 9.18, 2.26, 9.34], ["Ta", 8.51, 6.92, 5.12], ["Ta", 10.55, 2.85, 12.05], ["Ta", 8.29, 12.32, 0.5], ["Ta", 0.98, 12.62, 6.67], ["Ta", 6.22, 3.37, 0.79], ["Ta", 4.66, 8.1, 12.88], ["Ta", 5.89, 2.48, 8.16], ["Ta", 11.89, 9.36, 1.7], ["Ta", 0.42, 10.0, 5.95], ["Ta", 1.59, 1.13, 2.46], ["Ta", 5.77, 4.8, 3.33], ["Ta", 4.41, 10.19, 10.56], ["Ta", 9.28, 9.53, 1.27], ["Ta", 3.9, 5.18, 1.08], ["Ta", 4.93, 12.88, 9.38], ["Ta", 10.47, 9.45, 6.1], ["Ta", 6.33, 0.72, 1.94], ["Ta", 3.78, 1.51, 0.05], ["Ta", 12.79, 1.49, 7.29], ["Ta", 1.37, 10.2, 2.0], ["Ta", 9.24, 10.59, 4.14], ["Ta", 9.03, 10.28, 11.51], ["Ta", 2.85, 3.89, 3.58], ["Ta", 1.25, 5.64, 1.94], ["Ta", 8.99, 0.88, 3.36], ["Ta", 1.79, 6.09, 9.58], ["Ta", 8.94, 12.1, 6.44], ["Ta", 0.23, 10.17, 12.9], ["Ta", 10.19, 7.87, 9.94], ["Ta", 0.01, 3.46, 3.24], ["Ta", 2.31, 7.9, 0.69], ["Ta", 6.82, 9.73, 0.48], ["Ta", 11.69, 12.54, 4.95], ["Ta", 1.61, 3.03, 6.05], ["Ta", 3.44, 12.43, 2.2], ["Ta", 5.51, 13.2, 6.66], ["Ta", 11.64, 1.02, 9.99], ["Ta", 2.2, 8.99, 8.68], ["Ta", 7.22, 9.2, 9.17], ["Ta", 10.61, 0.63, 0.62], ["Ta", 1.71, 1.03, 11.3], ["Ta", 4.46, 9.77, 2.09], ["Ta", 8.86, 4.68, 0.22], ["Ta", 6.93, 11.38, 2.76], ["Ta", 11.42, 5.87, 11.89], ["Ir", 10.3, 12.04, 2.42], ["Ir", 4.24, 2.09, 2.54], ["Ir", 1.01, 12.07, 3.96], ["Ir", 9.38, 5.46, 3.04], ["Ir", 8.71, 7.53, 7.62], ["Ir", 4.37, 1.93, 10.29], ["Ir", 6.94, 11.6, 8.27], ["Ir", 11.8, 1.05, 2.9], ["Ir", 7.86, 3.21, 2.63], ["Ir", 2.85, 11.72, 8.7], ["Ir", 0.59, 13.3, 9.27], ["Ir", 6.41, 4.35, 6.19], ["Ir", 4.15, 2.54, 6.18], ["Ir", 7.24, 6.52, 9.88], ["Ir", 0.65, 7.08, 7.26], ["Ir", 3.58, 6.01, 11.78], ["Ir", 11.39, 4.91, 4.98], ["Ir", 7.21, 13.02, 4.76], ["Ir", 3.91, 12.73, 11.71], ["Ir", 2.36, 8.49, 11.37], ["Ir", 0.82, 7.99, 3.29], ["Ir", 12.35, 4.54, 0.71], ["Ir", 4.79, 11.96, 4.31], ["Ir", 9.61, 10.06, 8.54], ["Ir", 7.27, 8.91, 3.32], ["Ir", 9.27, 4.91, 10.76], ["Ir", 13.06, 7.38, 0.47], ["Ir", 10.37, 0.8, 7.35], ["Ir", 3.56, 6.69, 7.87], ["Ir", 10.91, 11.32, 13.2], ["Ir", 7.17, 0.76, 9.76], ["Ir", 3.04, 3.96, 8.29], ["Ir", 5.29, 7.27, 1.88], ["Ir", 2.72, 9.97, 4.08], ["Ir", 1.62, 12.79, 0.15], ["Ir", 8.43, 1.94, 0.31], ["Ir", 10.14, 8.07, 3.46], ["Ir", 0.32, 10.7, 8.7], ["Ir", 10.38, 6.84, 0.88], ["Ir", 0.3, 1.21, 4.83], ["Ir", 5.94, 6.9, 4.73], ["Ir", 12.5, 6.25, 9.49], ["Ir", 4.73, 3.72, 12.2], ["Ir", 0.69, 2.81, 9.11], ["Ir", 12.13, 10.18, 3.98], ["Ir", 5.53, 12.09, 0.43], ["Ir", 13.16, 3.36, 11.65], ["Ir", 10.29, 3.59, 7.21], ["Ir", 6.62, 8.72, 11.51]]}, "notes_on_the_results": {"doubts": ["A relaxation stopped early, with forces of up to 0.16 eV/Å and pressures of up to 0.4 GPa."]}, "run_times": ["melting and quenching, on the learned potential PET-MAD-XS, 3 runs (140 atoms): 1,677 to 1,686 s each on 4 vCPUs (AMD EPYC).", "relaxations with the learned potential PET-MAD, and not DFT, 3 runs (140 atoms): 24 to 32 s each on 4 vCPUs (Intel Xeon).", "PBEsol relaxation, in VASP, 10 runs (140 atoms): 1,391 to 3,685 s each on 32 vCPUs (AMD EPYC, Intel Xeon).", "r²SCAN single point with optical matrix elements, in VASP, 3 runs (140 atoms): 1,266 to 2,220 s each on 32 vCPUs (AMD EPYC).", "PBEsol single point with optical matrix elements, in VASP, 3 runs (140 atoms): 1,309 to 1,571 s each on 32 vCPUs (AMD EPYC, Intel Xeon).", "LDA single point with optical matrix elements, in VASP, 3 runs (140 atoms): 835 to 1,437 s each on 32 vCPUs (AMD EPYC, Intel Xeon)."]}